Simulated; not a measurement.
{"formula": "C12H6O2Br4", "space_group": "C2", "property": "electric field gradients and quadrupole couplings", "method": {"name": "r²SCAN+rVV10", "program": "dft", "known_error": "In our tests on 74 crystals, 83 quadrupole couplings of various elements lay typically 10% from the measured ones, and within 25% four times in five, though small ones can be far off."}, "notes": ["The gradients are for atoms at rest. Vzz is the tensor's principal value of largest size. A coupling is the size of eQVzz/h, for the isotope's tabulated quadrupole moment Q (Stone, IAEA, INDC(NDS)-0833, 2021). A site's number counts its element's sites in the structure's order.", "Our tests had no ²H. Where water or a CH₃, NH₃ or NH₄ group turns, a measured coupling is an average, and can be far smaller.", "The remaining notes are on the crystal's structure and ground state.", "In a crystal of molecules, the gap in r²SCAN+rVV10 was typically 35 to 45% narrower than by G₀W₀ in our tests."], "caution": "Some of these results are doubtful; see the notes after them.", "values": {"sites": {"C1": {"Vzz_1e21_V_per_m2": 2.0, "asymmetry": 0.39}, "C2": {"Vzz_1e21_V_per_m2": 2.26, "asymmetry": 0.2}, "C3": {"Vzz_1e21_V_per_m2": 2.25, "asymmetry": 0.22}, "C4": {"Vzz_1e21_V_per_m2": 2.92, "asymmetry": 0.89}, "C5": {"Vzz_1e21_V_per_m2": 3.12, "asymmetry": 0.75}, "C6": {"Vzz_1e21_V_per_m2": -2.55, "asymmetry": 0.37}, "H1": {"Vzz_1e21_V_per_m2": 2.85, "asymmetry": 0.08, "isotope": "2H", "quadrupole_coupling_size_MHz": 0.197, "highest_NQR_line_MHz": 0.152}, "H2": {"Vzz_1e21_V_per_m2": 2.87, "asymmetry": 0.08, "isotope": "2H", "quadrupole_coupling_size_MHz": 0.198, "highest_NQR_line_MHz": 0.153}, "H3": {"Vzz_1e21_V_per_m2": 3.72, "asymmetry": 0.14, "isotope": "2H", "quadrupole_coupling_size_MHz": 0.257, "highest_NQR_line_MHz": 0.201}, "O": {"Vzz_1e21_V_per_m2": 15.3, "asymmetry": 0.76, "isotope": "17O", "quadrupole_coupling_size_MHz": 9.48, "highest_NQR_line_MHz": 2.61}, "Br1": {"Vzz_1e21_V_per_m2": 77.2, "asymmetry": 0.08, "Vzz_axis": "towards a neighbouring C", "isotope": "79Br", "quadrupole_coupling_size_MHz": 576, "highest_NQR_line_MHz": 289}, "Br2": {"Vzz_1e21_V_per_m2": 74.5, "asymmetry": 0.04, "Vzz_axis": "towards a neighbouring C", "isotope": "79Br", "quadrupole_coupling_size_MHz": 556, "highest_NQR_line_MHz": 278}}}, "structure": {"cell": {"a": 23.416, "b": 3.842, "c": 7.533, "beta": 108.19}, "sites": [["C", "4c", 0.0308, 0, 0.4939], ["C", "4c", 0.0425, 0.1214, 0.3338], ["C", "4c", 0.0783, 0.8731, 0.6422], ["C", "4c", 0.1006, 0.1179, 0.3243], ["C", "4c", 0.1357, 0.8643, 0.6278], ["C", "4c", 0.1486, 0.9863, 0.4698], ["H", "4c", 0.0064, 0.2254, 0.218], ["H", "4c", 0.0702, 0.7737, 0.7668], ["H", "4c", 0.2319, 0.8615, 0.5578], ["O", "4c", 0.204, 0.9816, 0.4519], ["Br", "4c", 0.1175, 0.298, 0.1124], ["Br", "4c", 0.1999, 0.6744, 0.8243]], "relaxed_in": "r²SCAN+rVV10", "starting_structure": "a measured one from the Crystallography Open Database"}, "ground_state": {"method": "r²SCAN+rVV10", "program": "dft", "energy_above_hull_meV_per_atom": 241, "magnetic_order": "none"}, "notes_on_the_results": {"notes": ["By Löwdin's projections, Br1's p orbital along the axis of Vzz holds 1.19 electrons, and the two across it 1.94 each on average; Br2's p orbital along the axis of Vzz holds 1.20 electrons, and the two across it 1.93 each on average. These counts move charge from anions to cations, so they compare only between sites with like neighbours, and to about 0.03 electron. In our tests such counts followed large changes of a gradient, but not always those of about 10%.", "Where the asymmetry is near 1, Vzz's sign and axis say little."]}, "run_times": {"this_property": ["r²SCAN+rVV10 single point with electric field gradients (24 atoms, 120 k-points): 14 s on 16 vCPUs (AMD EPYC).", "r²SCAN+rVV10 single point (24 atoms, 120 k-points): 17 s on 16 vCPUs (AMD EPYC).", "Together these used 8.3 vCPU-minutes."]}}